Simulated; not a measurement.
{"formula": "Co3Si", "space_group": "P6_3/mmc", "property": "lattice thermal conductivity", "of": {"temperature_K": 600}, "method": {"name": "the phonons' Boltzmann equation with three-phonon, four-phonon and isotope scattering but none by electrons or spins, and wave-like tunnelling between branches, on forces from r²SCAN", "program": "The DFT code, phono3py 4.13 and FourPhonon 1.3, with our own scripts for the force constants", "known_error": "Our test against measurement left out runs that failed such a check."}, "notes": ["The supercells' electrons are smeared by 0.2 eV, which weakens any anomaly that comes from the Fermi surface.", "Wavevectors q are in the reciprocal axes of the conventional cell.", "The remaining notes are on the crystal's structure and ground state.", "A real form can lie above another if it is made at high pressure or temperature. DFT can also misrank two forms, as r²SCAN puts rutile above anatase, and hcp Co above bcc.", "r²SCAN puts the magnetic metals Cr, Fe and Co too low in energy beside many of their compounds, so one that has been made can seem unstable, most of all where that element is among its competing phases.", "r²SCAN can give a metal moments that are too large, or that the real one lacks, and can choose the wrong order."], "caution": "Some of these results are doubtful; see the notes after them.", "values": {"conductivity_W_per_m_K": null}, "structure": {"cell": {"a": 4.908, "c": 4.06}, "sites": [["Co", "6h", 0.8311, 0.6622, 0.25], ["Si", "2c", "1/3", "2/3", 0.25]], "relaxed_in": "r²SCAN", "starting_structure": "a calculated one from the Materials Project"}, "ground_state": {"method": "r²SCAN", "program": "dft", "energy_above_hull_meV_per_atom": 96, "magnetic_order": "ferromagnetic"}, "notes_on_the_results": {"notes": ["The conductivity isn't settled, since the fitted force constants miss the harmonic forces by 7.3%, where the limit is 5%. That is a failure of the fit, which in a magnet or a metal can come of the electrons changing their state as the atoms move.", "The fitted force constants miss the cubic forces by 26.1%, where the limit is 25%. That is a failure of the fit, which in a magnet or a metal can come of the electrons changing their state as the atoms move. The solution itself came to 3.15 W/(m K), as a mean over directions. That and the figures below may be far off, and count as no values. The force constants were fitted to the forces in 78 randomly displaced supercells, without the long-range forces of Born charges, which need a gap.", "By direction, the solution came to 2.98 W/(m K) in the plane of a and b, and 3.51 along c.", "The forces are those of the ferromagnetic state that was calculated, at 0 K. Heat that the spins carry is left out, and so is their scattering of phonons. That scattering would lower the lattice's part, above all where the spins are disordered. In r²SCAN the crystal has no gap, or one of under 0.1 eV. Heat that electrons carry, which is most of a good metal's, is left out, and so is their scattering of phonons. In our test, InAs, InSb and black phosphorus, whose calculated gaps are under 0.1 eV, came within 13% of their measured conductivities. Cu, TiC and θ-TaN came within 15% of the lattice's part in published calculations that have that scattering, but W was 4 times as high. Al was about 2 to 3.5 times as high as published even without it. TiN, HfN, TaC and NbC, which were checked for their high values, were 4 to 9 times as high as published lattice parts.", "The heat capacity is 3.82 MJ/(m³ K). In displacements as large as classical thermal motion's, the cubic forces are 25% of the harmonic ones. The strongest bonds set that figure, which says little of a loosely held atom. Over all the modes, most of which carry little heat, the phonons' widths are on average 6.3% of their frequencies. Four-phonon collisions make 16% of the scattering of those that carry the heat.", "Half of the heat is carried by phonons below 106 cm⁻¹, and nine tenths below 233, in a spectrum that reaches 363. Half is carried by free paths of over 2.7 nm, in modes that hold 4.2% of the heat capacity. Half is carried by phonons that are faster than 2.6 km/s, and half by those that live longer than 0.96 ps. These medians follow whichever modes still carry the heat, so more scattering can raise them.", "By frequency, in steps of 50 cm⁻¹ from zero, the shares of the heat are 19, 28, 18, 16, 12 and 5%, with 2% above 300. By branch, counted from the lowest at each wavevector, the first 6 carry 15, 22, 11, 11, 5 and 3%, and the other 18 together 34%.", "These are the 8 modes with the largest shares of the heat on this mesh of 1,573 wavevectors, each with its number of equivalent wavevectors, its frequency, speed and lifetime, and their joint share: branch 2 at q = (1/11, 0, 1/13), ×12, 35 cm⁻¹, 3.7 km/s, 12 ps, 3.5%; branch 3 at q = (1/11, 0, 1/13), ×12, 54 cm⁻¹, 5.6 km/s, 3.2 ps, 2.3%; branch 3 at q = (0, 0, 1/13), ×2, 40 cm⁻¹, 6.1 km/s, 12 ps, 2.0%; branch 3 at q = (1/11, 0, 0), ×6, 47 cm⁻¹, 6.5 km/s, 3.0 ps, 1.7%; branch 2 at q = (1/11, 1/11, 1/13), ×12, 43 cm⁻¹, 3.8 km/s, 5.3 ps, 1.4%; branch 4 at q = (1/11, 0, 2/13), ×12, 82 cm⁻¹, 5.3 km/s, 2.8 ps, 1.4%; branch 2 at q = (1/11, 0, 0), ×6, 20 cm⁻¹, 2.7 km/s, 14 ps, 1.4%; branch 4 at q = (1/11, 1/11, 1/13), ×12, 81 cm⁻¹, 5.3 km/s, 2.5 ps, 1.3%. The modes nearest Γ also stand for the longer waves that the mesh misses, so their shares, and those of the lowest frequencies, depend on the mesh. The four-phonon rates are sampled at random, so the lifetime and share of a mode that is scattered mostly that way can be far off.", "It would be 19% higher without four-phonon scattering, the same with one isotope of each element, and 3% lower by relaxation times, which treat every collision as resisting the flow. Tunnelling between modes gives 18% of it, or 0.55 W/(m K), which is left out of the shares of the heat above. Tunnelling isn't calculated again for any figure in grains, with one isotope or without four-phonon scattering. Our own correction for the longest sound waves, which phono3py's mesh samples poorly, gives 5% of the conductivity. In grains of 100 nm, whose walls scatter every phonon, it is 2.94 W/(m K), or 93% as much.", "At 600 K its phonons are strongly damped. Heat then also shifts their frequencies, which is left out, and can change the value by a third or more.", "Its harmonic spectrum, by frozen waves, isn't settled, since shifts of the atoms by about 0.003 Å changed the energy or the moments by more than harmonic forces allow. So its stability isn't known, and the same may have spoilt the numbers here.", "The remaining notes are on the crystal's structure and ground state.", "The crystal lies 96 meV per atom above another structure of this formula, one built by analogy with a form of Fe₃Si, in space group Fm-3m."]}, "run_times": {"this_property": ["Drawing of randomly displaced supercells: 1 s on 4 vCPUs (AMD EPYC).", "r²SCAN single point, 82 runs (spin-polarised): from 32 s (24 atoms, 60 k-points) to 8.9 min (40 atoms, 112 k-points) on 16 vCPUs, summing to 2.5 h.", "phono3py and FourPhonon, phonon Boltzmann transport with three-phonon scattering and randomly sampled four-phonon processes, after a fit of force constants to given forces (8 atoms, 1,573 three-phonon q-points): 4.4 min on 16 vCPUs (Intel Xeon).", "Together these used 41 vCPU-hours."]}}